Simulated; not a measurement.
{"formula": "CaMg8Ga4", "space_group": "I4/mmm", "property": "optical response and colour of a metal", "method": {"name": "r²SCAN", "program": "dft", "known_error": "In our tests on 21 metals, its reflectance near 633 nm missed the measured one by 4 percentage points in the median, but by 19 to 28 in copper, TiN and AuAl₂, and in an earlier test by 38 in VN."}, "notes": ["The spectrum is that of independent particles, without local fields or spin–orbit coupling. The free electrons' damping isn't calculated, but taken as 0.1 eV. The transitions between bands are smeared by 0.1 eV, and their lifetimes, which would smooth peaks and dips, are left out.", "A reflectance is a flat surface's at normal incidence, and the colour is that of its mirror reflection in daylight. They and ε are means over polarisations. The film is free-standing and has that mean ε, and the sunlight is AM1.5G. The sphere is far smaller than the wavelength, and a value for a range is a mean over photon energy. The dip is the lowest clear local minimum from 390 to 750 nm, and its place is only rough.", "The lowest plasmon is taken as the first energy at which ε₁ rises through zero with an ε₂ under 2, or under 5 if that zero is sharp. The strongest peak of energy loss can lie far higher. Over 8 eV ε₁ often grazes zero, so the plasmon can be many eV wide, and another zero could have counted. Its energy hasn't been tested against measurement."], "values": {"unscreened_plasma_energy_of_free_electrons_eV": 5.79, "least_unscreened_plasma_energy_over_polarisations_eV": 4.73, "polarisation_of_plasmon_and_onset": "along c", "lowest_plasmon_eV": 12.14, "interband_onset_eV": null, "reflectance_percent": {"450 nm": 76, "550 nm": 74, "633 nm": 76, "650 nm": 76}, "permittivity_at_633_nm": {"ε1": -21, "ε2": 22}, "dip_in_reflectance": {"wavelength_nm": 530, "reflectance_percent": 74}, "interband_ε2": {"0.5 eV": 91, "0.75 eV": 57, "1 eV": 53, "1.25 eV": 46, "1.5 eV": 36, "2 eV": 21, "3 eV": 9.0, "5 eV": 2.2}, "plasmonic_quality_−ε1/ε2_at_633_nm": 0.96, "colour_CIELAB": {"L*": 89, "a*": 1, "b*": -1, "C*": 1}, "sunlight_absorbed_by_an_opaque_piece_percent": 22, "daylight_through_a_10_nm_film_percent": 18, "width_of_hyperbolic_range_eV": 0.0, "absorption_of_a_small_sphere_in_water_um2_per_um3": {"400 to 700 nm": 9.6, "700 to 1350 nm": 2.2}, "mean_interband_ε2_from_800_to_2500_nm": 53}, "structure": {"cell": {"a": 9.778, "c": 5.684}, "sites": [["Ca", "2a", 0, 0, 0], ["Mg", "8i", 0.3492, 0, 0], ["Mg", "8j", 0.2838, 0.5, 0], ["Ga", "8f", 0.25, 0.25, 0.25]], "relaxed_in": "r²SCAN", "starting_structure": "a calculated one from the Alexandria database"}, "ground_state": {"method": "r²SCAN", "program": "dft", "energy_above_hull_meV_per_atom": 46, "magnetic_order": "none"}, "notes_on_the_results": {"notes": ["The free electrons' plasma energy is 5.79 eV (4.7 across c and 7.5 along c). The plasmon is given for light polarised along c, where the crystal conducts best. With the transitions between bands, the lowest plasmon lies at 12.14 eV, where that polarisation's ε₁ rises through zero and ε₂, with the free electrons' part, is 0.07.", "For light polarised along c, the ε₂ of the transitions between bands is already over 1 at 0.3 eV, the lowest energy that is looked at, so no onset is given. A clear window, in which it stays under 1 just above the plasmon, is looked for only where the plasmon lies under 5 eV.", "The absorption of a small sphere of it in water has no strong, clear peak between 0.5 and 5 eV, but rises to 150 μm² per μm³ by 5 eV. The sphere's plasmon needs ε₁ near −3.5 and a small ε₂."]}, "run_times": {"this_property": ["r²SCAN single point with independent-particle optics (13 atoms, 256 k-points, 128-point k-mesh for the optics, 155 bands, k·p interpolation between the k-points): 2.4 min on 4 vCPUs (AMD EPYC)."]}}